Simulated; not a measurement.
{"formula": "LaAc(AsO4)2", "space_group": "I-4m2", "property": "refractive index and optical absorption", "method": {"name": "r²SCAN by independent particles, moved to HSE06's gap, without excitons, local fields, phonons or spin–orbit coupling", "program": "dft", "known_error": "In our tests on 54 crystals with direct gaps over 1.2 eV, it missed the refractive index measured below the gap by 3% on average, while Abbe numbers were about a quarter too high, and absorption near the edge was often only half the measured."}, "notes": ["r²SCAN misplaces the f levels of La, so the transitions from or to them are unreliable.", "The remaining notes are on the crystal's structure and ground state.", "The gap in r²SCAN is typically 20 to 30% too narrow, by our tests."], "structure": {"cell": {"a": 7.493, "c": 6.647}, "sites": [["La", "2a", 0, 0, 0], ["Ac", "2c", 0, 0.5, 0.25], ["As", "2b", 0, 0, 0.5], ["As", "2d", 0, 0.5, 0.75], ["O", "8i", 0.1731, 0, 0.6631], ["O", "8i", 0.3222, 0, 0.0921]], "relaxed_in": "r²SCAN", "starting_structure": "a calculated one from the Alexandria database"}, "values": {"refractive_index_at_long_wavelengths": 1.78, "electronic_permittivity": 3.16, "refractive_index_at_589_nm": 1.8, "refractive_index_at_589_nm_by_polarisation": {"across c": 1.78, "along c": 1.85}, "birefringence_at_long_wavelengths": 0.068, "birefringence_at_589_nm": 0.07, "abbe_number": 54, "onset_of_direct_absorption_at_1_per_μm_eV": 6.21, "onset_above_band_gap_eV": 0.27, "onset_of_direct_absorption_at_10_per_μm_eV": 7.01, "direct_absorption_at_589_nm_per_μm": 0, "efficiency_of_an_ideal_solar_cell_0.5_μm_thick_by_direct_absorption_percent": 0.0}, "ground_state": {"method": "r²SCAN", "program": "dft", "energy_above_hull_meV_per_atom": 37, "magnetic_order": "none"}, "notes_on_the_results": {"notes": ["Every transition is moved up by 1.21 eV, which makes the least direct gap 6.00 eV, as in HSE06. The band gap in HSE06 is 5.94 eV, and without phonons nothing is absorbed between the two.", "The transition across r²SCAN's least direct gap, at Γ, is forbidden or nearly so: its Kane energy 2|p|²/m is under 0.01 eV. The first transition at that point whose mean Kane energy is 1 eV or more lies 0.15 eV higher.", "Some polarisation reaches 1 per μm at 6.17 eV, and at 6.44 eV all of them do, a spread of 0.27 eV. By axis, it is first reached at 6.17 eV across c and 6.44 eV along c.", "Up to 13 eV, the mean ε₂, smoothed by 0.1 eV, has peaks of 4.1 at 9.1 eV, 3.6 at 10.1 eV and 4.0 at 11.3 eV.", "Spin–orbit coupling, which is left out, narrows the band gap by 0.06 eV, but hardly changes the least direct one.", "The onsets share the error of HSE06's gap. In our tests on crystals other than halides to which it gave 4 to 6 eV, HSE06 missed 14 measured band gaps by 0.4 eV on average, nearly always too narrow, and 28 edges of absorption by as much, either way."]}, "run_times": {"this_property": ["HSE06 single point with band energies (12 atoms, 3×3×3 k-mesh, bands at 5 k-points): 19 s on 16 vCPUs (Intel Xeon).", "r²SCAN single point with independent-particle optics, 2 runs (12 atoms, 5×5×5 k-mesh): 28 s (1 k-point for the optics, 49 empty bands) and 3.0 min (64 empty bands, k·p interpolation between the k-points) on 4 vCPUs (Intel Xeon).", "Together these used 19 vCPU-minutes."]}}